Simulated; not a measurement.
{"formula": "TlCa2BiCl8", "space_group": "P2/m", "property": "refractive index and optical absorption", "method": {"name": "r²SCAN+rVV10 by independent particles, moved to HSE06's gap, without excitons, local fields, phonons or spin–orbit coupling", "program": "dft", "known_error": "In our tests on 54 crystals with direct gaps over 1.2 eV, it missed the refractive index measured below the gap by 3% on average, while Abbe numbers were about a quarter too high, and absorption near the edge was often only half the measured."}, "notes": ["If p, d or f levels of Tl and Bi form a band edge, spin–orbit coupling mixes them, which can brighten a weak or forbidden transition, though not one that parity forbids, and can shrink the spread between polarisations.", "The onsets share the error of HSE06's gap. In our tests on ten halides of Tl or Pb, HSE06 without spin–orbit coupling missed the measured gap by 0.3 eV on average, either way.", "In our tests on five halides of Tl or Pb, HSE06's gap with the coupling was 0.4 to 1.0 eV narrower than the measured one.", "Coordinates of k are in the reciprocal axes of the conventional cell.", "The remaining notes are on the crystal's structure and ground state.", "Without spin–orbit coupling, the gap in r²SCAN+rVV10 of a compound of Pb, Bi or Po can be far wider than the real one, as it is in PbTe and Bi₂Te₃.", "With spin–orbit coupling a gap in r²SCAN+rVV10 is usually too narrow, so it needn't be nearer the real one than the gap without."], "caution": "Some of these results are doubtful; see the notes after them.", "structure": {"cell": {"a": 6.329, "b": 8.57, "c": 6.574, "beta": 90.05}, "sites": [["Tl", "1a", 0, 0, 0], ["Ca", "2l", 0.5, 0.2458, 0.5], ["Bi", "1b", 0, 0.5, 0], ["Cl", "2m", 0.2642, 0, 0.6164], ["Cl", "2n", 0.2539, 0.5, 0.6548], ["Cl", "4o", 0.2612, 0.282, 0.157]], "relaxed_in": "r²SCAN+rVV10", "starting_structure": "a calculated one from the Alexandria database"}, "values": {"refractive_index_at_long_wavelengths": 1.88, "electronic_permittivity": 3.52, "refractive_index_at_589_nm": 1.93, "refractive_index_at_589_nm_by_polarisation": {"nearly perpendicular to the ab plane": 1.92, "at 6° from a": 1.93, "along b": 1.94}, "birefringence_at_long_wavelengths": 0.016, "birefringence_at_589_nm": 0.013, "abbe_number": 23, "onset_of_direct_absorption_at_1_per_μm_eV": 4.48, "onset_above_band_gap_eV": 0.97, "onset_of_direct_absorption_at_10_per_μm_eV": 4.85, "direct_absorption_at_589_nm_per_μm": 0, "efficiency_of_an_ideal_solar_cell_0.5_μm_thick_by_direct_absorption_percent": 0.3}, "ground_state": {"method": "r²SCAN+rVV10", "program": "dft", "energy_above_hull_meV_per_atom": 69, "magnetic_order": "none"}, "notes_on_the_results": {"notes": ["Every transition is moved up by 0.54 eV, which makes the least direct gap 3.51 eV, as in HSE06. That is also its band gap.", "The transition across r²SCAN+rVV10's least direct gap, at the zone-boundary point k = (0.5, 0.5, 0), is forbidden or nearly so: its Kane energy 2|p|²/m is under 0.01 eV. The first transition at that point whose mean Kane energy is 1 eV or more lies 1.04 eV higher.", "Direct absorption that is under 1 per μm, but can still matter in a thick piece, begins at the least direct gap of 3.51 eV.", "Some polarisation reaches 1 per μm at 3.78 eV, and each has done so by 4.76 eV. But they don't all reach it at once until 5.01 eV.", "Up to 11 eV, the mean ε₂, smoothed by 0.1 eV, has peaks of 6.0 at 6.3 eV and 4.1 at 7.8 eV.", "Spin–orbit coupling, which is left out, narrows the least direct gap by 0.88 eV, and may move the onsets by as much. The Abbe number would be lower, with the edge so near to blue light. A solar cell's efficiency could be far from this one."]}, "run_times": {"this_property": ["HSE06 single point with band energies (12 atoms, 36 k-points, bands at 6 k-points): 38 s on 16 vCPUs (Intel Xeon).", "r²SCAN+rVV10 single point with independent-particle optics (12 atoms, 54 k-points, 125 bands, k·p interpolation between the k-points): 66 s on 4 vCPUs (Intel Xeon).", "r²SCAN+rVV10 single point with independent-particle optics (12 atoms, 54 k-points, 1 k-point for the optics, 37 empty bands): 30 s on 4 vCPUs (Intel Xeon).", "Together these used 17 vCPU-minutes."]}}